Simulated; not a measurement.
{"formula": "Cs3Sb2Cl9", "space_group": "P-3m1", "property": "relaxed structure and ground state", "method": {"name": "PBE+D3", "program": "dft", "in_general": "The crystal is relaxed with density functional theory in a plane-wave PAW code, using PBE+D3, with spin. That is PBE, a GGA functional, with the D3(BJ) correction for dispersion forces. DFT starts from a learned potential's guess (PET-MAD or PET-OMat) where that lies near the starting structure, and from the starting structure too where the guess goes far. A few collinear magnetic orders are tried wherever a moment survives, and the relaxation keeps the starting symmetry unless such an order lowers it. All this is at 0 K, for perfectly ordered crystals, without zero-point energy, spin–orbit coupling or a Hubbard U."}, "values": {"volume_Å3_per_atom": 33.27, "density_g_per_cm3": 3.43, "formation_energy_eV_per_atom": -1.583, "band_gap_eV": 2.31, "least_direct_gap_eV": 2.37, "magnetic_order": "none"}, "structure": {"cell": {"a": 7.595, "c": 9.326}, "sites": [["Cs", "1a", 0, 0, 0], ["Cs", "2d", "1/3", "2/3", 0.3332], ["Sb", "2d", "1/3", "2/3", 0.8131], ["Cl", "3e", 0.5, 0, 0], ["Cl", "6i", 0.1727, 0.8273, 0.6645]], "relaxed_in": "PBE+D3", "starting_structure": "a measured one from the Crystallography Open Database", "before_relaxation": {"space_group": "P321", "cell": {"a": 7.633, "c": 9.345}, "sites": [["Cs", "1a", 0, 0, 0], ["Cs", "2d", "1/3", "2/3", 0.3241], ["Sb", "2d", "1/3", "2/3", 0.8139], ["Cl", "3e", 0.4706, 0, 0], ["Cl", "6g", 0.1517, 0.7947, 0.6781]]}}, "measured": ["The calculation began from the structure of COD 8104220 (Zeitschrift für Kristallographie 134, 142, 1971)."], "notes_on_the_results": {"notes": ["Relaxed Cs₃Sb₂Cl₉: space group P-3m1, 14 atoms in the primitive cell, 33.27 Å³ per atom, 3.43 g/cm³", "The crystal began in space group P321 with 14 atoms in the primitive cell, and ended within 0.03 Å of this higher symmetry.", "Neighbours: Cs1 has 12 Cl (6 at 3.80 and 6 at 3.87 Å) [CsCl₁₂ cuboctahedron]. Cs2 has 12 Cl (3 at 3.74 and 9 at 3.80 Å) [CsCl₁₂ cuboctahedron]. Sb has 6 Cl (3 at 2.53 and 3 at 2.80 Å). Cl1 has 2 Sb at 2.80 Å (180° apart) and 4 Cs at 3.80 Å. Cl2 has 1 Sb at 2.53 Å and 4 Cs (1 at 3.74, 2 at 3.80 and 1 at 3.87 Å).", "DFT ends in this structure both from the starting structure and from a learned potential's guess.", "Formation energy: −1.583 eV per atom, from bcc Cs (space group Im-3m), rhombohedral Sb (space group R-3m) and Cl₂ molecules.", "Magnetism: no moments survive from a start with parallel spins.", "Band gap (PBE+D3): 2.31 eV, indirect, from Γ to a point near k = (0, 0.17, 0.42). The least direct gap is 2.37 eV, at Γ. Here k is in the reciprocal axes of the conventional cell."]}, "run_times": {"this_calculation": ["PBE+D3 single point, 2 runs (14 atoms, 18 k-points, spin-polarised): 12 to 14 s each on 4 vCPUs (AMD EPYC).", "PBE+D3 relaxation, 2 runs (14 atoms, 18 k-points): 15 s (7 steps) and 18 s (10 steps) on 4 vCPUs (AMD EPYC).", "PBE+D3 relaxation (14 atoms, 100 k-points, 2 steps): 24 s on 16 vCPUs (Intel Xeon).", "PBE+D3 single point with band energies, 2 runs (14 atoms, 18 k-points): 10 s (bands at 14 k-points) and 12 s (bands at 24 k-points) on 4 vCPUs (AMD EPYC).", "s-dftd3, D3 dispersion energies at several volumes (14 atoms): 1 s on 4 vCPUs (AMD EPYC).", "Together these used 12 vCPU-minutes."]}}